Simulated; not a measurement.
{"formula": "Ti2GaN", "space_group": "P6_3/mmc", "property": "barrier to an atom's migration", "of": {"atom": "N", "mechanism": "vacancy", "path": "the easiest"}, "method": {"name": "r²SCAN in a supercell, on paths from nudged elastic bands in the learned potential PET-MAD", "program": "The DFT code, with UPET 0.3.1 and ASE 3.30 for the paths"}, "notes": ["The barrier is the least energy, above the lowest form of one isolated vacancy, at which the hops that were found join into an endless path. The energy to make the vacancy, its binding to other defects, and zero-point motion are left out.", "The supercell has 72 atoms and repeats every 9.0 Å, with the crystal's lattice held. The vacancy is neutral, since the crystal is a metal.", "The potential's own values and the size corrections come from structures that the learned potential PET-MAD relaxed and DFT didn't. The potential was trained on r²SCAN.", "Each energy has its own size correction, for the strain between the defect and its periodic copies, which the potential finds in a cell of 288 atoms.", "The search follows a limited number of forms and hops, and can miss a lower path.", "Fixed settings of the search for hops, unless a run says otherwise: BFGS relaxes the defect's forms to 0.015 eV/Å or for 150 steps, whichever comes first. A band starts with 5 to 9 images between its ends, and has springs of 1 eV/Å² and the improved tangent. FIRE moves it to 0.3 eV/Å or for 25 steps, and then, with its top image climbing and looser limits for the others, to 0.04 eV/Å or for 80 steps. A band that passes a resting place is split there. A top image that hasn't settled is then moved on its own, by BFGS. A hop is given up if its ends relax to other places, if over 0.12 eV/Å is left on its top image, or if an atom jumps over 2.2 Å between images. In a larger cell BFGS relaxes each form and saddle to 0.01 eV/Å or for 110 steps, with a saddle kept from moving along its band. Any band still running 120 minutes into the search is stopped, and so is any relaxation at 180 minutes.", "Fixed settings of DFT's correction of a hop: it takes up to 10 quasi-Newton steps, which start from the potential's force constants and move no atom over 0.2 Å. They end once the next is predicted to change the energy by under 0.02 eV, or 0.06 after the last that is allowed, and that change is added. A saddle whose first forces reach 0.15 eV/Å (rms) is also tested by a step off it, if any step is left."], "caution": "Some of these results are doubtful; see the notes after them.", "values": {"barrier_eV": 3.37, "path_crosses_the_crystal": "in the ab plane", "hops_calculated_in_DFT": [{"between": "two N sites", "length_Å": 3.0, "direction": "along a", "saddle_above_the_lowest_form_eV": 3.37}], "neighbours_of_the_moving_atom": {"at_the_limiting_saddle": "4 Ti at 1.88 to 2.19 Å, 2 more Ti at 2.54 Å and 2 N at 2.66 Å", "nearest_other_atom_there": "Ti at 3.09 Å", "nearest_Ti_there_had_they_not_moved": "1.48 to 2.37 Å", "nearest_Ti_when_it_is_on_its_lattice_site": "6 at 2.08 Å"}, "size_correction_in_the_barrier_eV": -0.07, "by_the_learned_potential_alone": {"barrier_eV": 3.1, "energies_along_the_limiting_hop_without_size_correction_eV": [0.0, 0.26, 1.96, 3.17, 2.95, 3.17, 1.96, 0.26, 0.0], "limiting_hop_bows_by_Å": 0.0}}, "structure": {"cell": {"a": 2.998, "c": 13.253}, "sites": [["Ti", "4f", "1/3", "2/3", 0.5869], ["Ga", "2c", "1/3", "2/3", 0.25], ["N", "2a", 0, 0, 0]], "relaxed_in": "r²SCAN", "starting_structure": "a calculated one from the Materials Project"}, "ground_state": {"method": "r²SCAN", "program": "dft", "energy_above_hull_meV_per_atom": 0, "magnetic_order": "none"}, "notes_on_the_results": {"notes": ["In the potential, and before any correction for the cell's size, the limiting hop has a resting place on the way, 0.22 eV below the saddle.", "On the potential's vacancy and saddle, r²SCAN found forces of 0.12 eV/Å (rms). Relaxing them in r²SCAN moved atoms by up to 0.06 Å. That took 1 step for the vacancy and 1 step for the saddle.", "No barrier is given for all three directions, since N's sites don't join up in all three directions by hops of up to 6.3 Å, the longest that the search follows.", "The potential's own barrier is rough, as any over 3 eV is, since a potential learns few cells that are so squeezed.", "In the supercell the potential has 3.17 eV for the saddle that limits its own easiest path, and on the same structures, with no atom moved, a second potential, PET-OMat, has 3.05 eV."]}, "run_times": {"this_property": ["The learned potential PET-MAD, relaxations and nudged elastic bands for a vacancy's hops (71 atoms, at least 1 path, minima and saddles relaxed again with 287 atoms): 6.2 min on 16 vCPUs (AMD EPYC).", "The learned potential PET-MAD, finite-difference Hessian to precondition DFT's steps, 2 runs (71 atoms): 58 to 65 s each on 4 vCPUs (AMD EPYC).", "r²SCAN single point, 4 runs (71 atoms, 100 k-points): 30 s to 2.6 min each on 16 vCPUs (AMD EPYC), summing to 6.3 min.", "Together these used 3.5 vCPU-hours."]}}